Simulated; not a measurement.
{"step": "Ga–H + H′₂ → Ga–H′ + HH′", "site": "a dangling bond on Ga, backed by three N", "place": "0.6 Å into the GaN from interface 1, the Ga face, (0001), of GaN under Si₃N₄", "stack": "Si₃N₄ on the polar faces of GaN", "series": ["a molecule that takes the H off one passivated site (at H159, a dangling bond on Ga, backed by three N) in a stack of Si₃N₄ on the polar faces of GaN, by the molecule", "the step X–H + H′₂ → X–H′ + HH′ (X is the site's own atom), at the dangling bonds in a stack of Si₃N₄ on the polar faces of GaN", "X–H + H′₂ → X–H′ + HH′ (X is the site's own atom), at the dangling bond that H159 leaves in a stack of Si₃N₄ on the polar faces of Al₀.₂₅Ga₀.₇₅N, and in stacks of the same bonding, by the channel's share of Al"], "model": "The clean cell has 292 atoms and is 11.5 × 11.5 Å in the plane. It repeats 12 Å of GaN and 11 Å of amorphous Si₃N₄, with no vacuum. In the plane the GaN has r²SCAN's lattice constant (a = 3.184 Å). The film is one small network of about 3.0 g/cm³, which stands in for the glass. 10% of its atoms are H, which its band edges and permittivity leave out. Interface 1 has 13 Ga–N bonds to the film. Interface 2 has seven N–Si bonds to the film, with three threefold N atoms left unbonded to it. Both faces' bonding was chosen by counting electrons, to fill every bond and to offset the crystal's polarisation. In r²SCAN the highest filled level, which lies mostly on N in the film, is 0.4 eV over the channel's valence edge. The cell has one twofold N atom, five fourfold N atoms and one fivefold Si atom. The cell is one of 48 networks that were annealed by switching bonds under a model of springs, with 21 H atoms on chosen sorts of site. The learned potential PET-MAD relaxed the lowest, and r²SCAN chose among eight for a low energy, a clean gap, a small field in the channel and a usual density. The cell was aged until 47 anneals and pushes with PET-MAD proposed nothing that r²SCAN put 0.01 eV lower. r²SCAN then relaxed its atoms and its period. A real interface has many local structures, and this is only one.", "method": "Plane-wave PAW DFT in our DFT code, with waves that fade out about a cutoff of 510 eV and end at 561, the one k-point (¼, ¼, ¼) and 0.01 eV of Gaussian smearing. A model of springs sketched routes for this step, with its possible partners and the sides from which they meet. A learned potential followed those, and proposed 3 routes. The meta-GGA r²SCAN took a single point at each one's top, and relaxed the ends of each, with all atoms free in a fixed lattice. It ran a climbing-image nudged elastic band of five inner images on 2 of them, and the one with about the lowest top is given, with a preference for the named bonds and for low ends. The screened hybrid HSE06 then relaxed that route's ends and band again. The values in the double range-separated hybrid HISS are single points on HSE06's structures. The values in r²SCAN+rVV10 and the GGA RPBE are single points on r²SCAN's structures. The periodic images of each stage's fitted dipole are removed by this study's own model of layered dielectrics. Every functional's start, top and end were solved with a search for lower electronic states. This is one step at one site of one model, and another mechanism can be lower. The energies have no vibrations, tunnelling or temperature.", "known_errors": "Against 10 measured activation energies of H₂'s reaction with dangling bonds and of the H's loss, with zero-point terms, HSE06 was 0.35 eV off on average (16% of their size). That missed our marks, but beat predicting no change between like cases. The others' mean misses were: HISS 0.36 eV (17%), r²SCAN 0.39 eV (18%). At the Si and Ge of a channel, its barriers counted from H₂ in the gas were on average 0.33 eV too low (21%), and its energies to free an H atom 0.48 eV too high (18%). Some of the measured barriers count from H₂ dissolved in the oxide, which could move that first error by 0.1 eV (6%) either way. Those are all in Si, SiGe, SiC or SiO₂, and no other material's, passivant's or step's energy was checked. In 162 cases drawn at random, a wider search from another seed found a top over 0.1 eV lower in r²SCAN for 11, by up to 1.05 eV (65% of its barrier). In 124 cases, VASP's r²SCAN barrier on the same structures differed by 0.01 eV on average (0.9%).", "conventions": "The reaction energy is the end's less the start's. Each is this route's own local minimum, with the reactants or the products side by side, and their lowest form can lie well under it. Atoms keep their numbers in the clean stack, but for added ones and the site's own H, which follow those, and z runs across the layers. Each near atom is given in one periodic image, so a bond may cross the cell's edge. An IAO charge is an atom's charge in our DFT code's intrinsic atomic orbitals.", "bonds_in_HSE06": {"broken": ["Ga136–H293", "H294–H295"], "formed": ["Ga136–H294", "H293–H295"]}, "barrier_eV": {"HSE06": 1.13, "HISS": 1.15, "r²SCAN": 1.17, "r²SCAN+rVV10": 1.17, "RPBE": 1.16}, "reverse_barrier_eV": {"HSE06": 1.13, "HISS": 1.15, "r²SCAN": 1.17, "r²SCAN+rVV10": 1.17, "RPBE": 1.16}, "reaction_energy_eV": {"HSE06": 0.0, "HISS": 0.0, "r²SCAN": 0.0, "r²SCAN+rVV10": 0.0, "RPBE": 0.0}, "eV over the neutral passivated site alone and H₂ in the gas": {"start": {"HSE06": 0.87, "HISS": 0.82, "r²SCAN": 0.82, "r²SCAN+rVV10": 0.7, "RPBE": 1.23}, "top": {"HSE06": 2.0, "HISS": 1.98, "r²SCAN": 1.99, "r²SCAN+rVV10": 1.88, "RPBE": 2.39}, "end": {"HSE06": 0.87, "HISS": 0.83, "r²SCAN": 0.82, "r²SCAN+rVV10": 0.7, "RPBE": 1.23}}, "agreement_of_the_functionals": {"spread_of_the_barrier": "0.04 eV, or 4% of HSE06's barrier", "all_give_the_reaction_energy_one_sign": true}, "paths": {"HSE06": {"distance_along_it_angstrom": [0.0, 0.87, 1.71, 2.65, 3.42, 4.02, 4.58], "uncorrected_energy_eV": [0.0, 0.51, 1.05, 1.13, 0.88, 0.11, 0.0], "lengths_angstrom": {"Ga136–H293": [1.56, 1.63, 1.97, 1.98, 1.99, 2.18, 2.32], "Ga136–H294": [2.32, 2.03, 2.03, 2.06, 1.73, 1.56, 1.56], "H293–H295": [2.41, 2.03, 2.35, 1.85, 1.07, 0.76, 0.75], "H294–H295": [0.75, 0.85, 1.73, 2.3, 2.03, 2.27, 2.41]}}, "r²SCAN": {"distance_along_it_angstrom": [0.0, 0.85, 1.73, 2.55, 3.17, 3.82, 4.43], "uncorrected_energy_eV": [0.0, 0.51, 1.1, 1.17, 0.98, 0.13, 0.0], "lengths_angstrom": {"Ga136–H293": [1.55, 1.64, 1.97, 1.96, 1.98, 2.15, 2.31], "Ga136–H294": [2.31, 2.02, 2.06, 2.07, 1.8, 1.56, 1.55], "H293–H295": [2.4, 2.02, 2.33, 1.85, 1.25, 0.76, 0.75], "H294–H295": [0.75, 0.87, 1.81, 2.28, 2.1, 2.23, 2.4]}}}, "hydrogen's_vibrations_in_r²SCAN": {"moving_atoms_with_all_others_held": ["H293", "H294", "H295"], "harmonic_modes_per_cm": {"start": [436, 539, 616, 702, 778, 807, 897, 2021, 4137], "top": ["430i", 333, 482, 766, 892, 955, 983, 1480, 3995], "end": [435, 538, 615, 698, 774, 803, 897, 2022, 4144]}, "zero_point_energy_to_add_eV": {"barrier": {"H": -0.065, "D": -0.046}, "reverse_barrier": {"H": -0.064, "D": -0.046}, "reaction_energy": {"H": 0.0, "D": 0.0}}}, "rates": {"about": "Estimates as (kT/h) exp(−barrier/kT), with any zero-point term above, and with no entropy or tunnelling. They are for atoms that already lie as at that end, so the supply of a reactant isn't in them. A barrier under 0.15 eV has none, nor has a path with no top between its ends, or an end that is held or that lies over a dip. The isotope ratio is from the harmonic partition functions of the modes above. An error of 0.1 eV is a factor of 18 at 125 °C, and of 6 at 400 °C.", "forward at 125 °C": {"log10_per_second": {"HSE06": -0.6, "HISS": -0.8, "r²SCAN": -1.1, "r²SCAN+rVV10": -1.1, "RPBE": -0.9}, "spread_in_decades": 0.5, "rate_over_that_with_D_for_every_moving_H": 2.0}, "forward at 400 °C": {"log10_per_second": {"HSE06": 5.2, "HISS": 5.0, "r²SCAN": 4.9, "r²SCAN+rVV10": 4.9, "RPBE": 4.9}, "spread_in_decades": 0.3, "rate_over_that_with_D_for_every_moving_H": 1.7}, "reverse at 125 °C": {"log10_per_second": {"HSE06": -0.6, "HISS": -0.8, "r²SCAN": -1.1, "r²SCAN+rVV10": -1.1, "RPBE": -1.0}, "spread_in_decades": 0.5, "rate_over_that_with_D_for_every_moving_H": 2.0}, "reverse at 400 °C": {"log10_per_second": {"HSE06": 5.2, "HISS": 5.0, "r²SCAN": 4.9, "r²SCAN+rVV10": 4.9, "RPBE": 4.9}, "spread_in_decades": 0.3, "rate_over_that_with_D_for_every_moving_H": 1.7}}, "electrons_in_HSE06": {"gap of GaN, eV": 3.21, "start": {"iao_charges": {"H293": -0.19, "H294": 0.05, "H295": 0.02, "Ga136": 0.69}}, "top": {"iao_charges": {"H293": 0.06, "H294": 0.07, "H295": -0.23, "Ga136": 0.87}}, "end": {"iao_charges": {"H293": 0.05, "H294": -0.19, "H295": 0.02, "Ga136": 0.69}}}, "ends_in_HSE06": {"start": [{"atom": "H293", "bonds_angstrom": {"Ga136": 1.557}}, {"atom": "H294", "bonds_angstrom": {"H295": 0.754}}, {"atom": "H295", "bonds_angstrom": {"H294": 0.754}}, {"atom": "Ga136", "bonds_angstrom": {"H293": 1.557, "N122": 1.951, "N129": 1.962, "N121": 1.963}, "bond_angles_degrees": [106.0, 107.5, 108.5, 110.4, 111.4, 112.7]}], "end": [{"atom": "H293", "bonds_angstrom": {"H295": 0.754}}, {"atom": "H294", "bonds_angstrom": {"Ga136": 1.557}}, {"atom": "H295", "bonds_angstrom": {"H293": 0.754}}, {"atom": "Ga136", "bonds_angstrom": {"H294": 1.557, "N122": 1.951, "N129": 1.963, "N121": 1.963}, "bond_angles_degrees": [106.1, 107.5, 108.5, 110.4, 111.4, 112.7]}]}, "near_atoms_in_HSE06_angstrom": {"start": {"H295": [0.3, -0.15, 0.38], "Ga150": [-1.44, -0.03, -1.22], "H293": [0.76, 2.22, 0.28], "H156": [-1.31, -0.06, 1.46], "Ga142": [1.83, -0.92, -1.06], "H294": [0.51, 0.58, 0.33], "N135": [-0.02, -1.3, -1.78], "N155": [-2.03, 0.45, 0.91], "N242": [0.1, -0.41, 2.68], "N129": [-0.94, 1.7, -1.92], "Ga136": [0.84, 2.22, -1.28], "Si229": [1.8, -0.45, 2.23], "N240": [2.48, -1.23, 0.93], "N121": [2.18, 0.88, -1.8], "N291": [1.97, 1.24, 2.46], "Si194": [0.35, 1.23, 3.25], "H186": [0.91, 3.12, 1.42], "N280": [-0.92, 2.27, 2.86], "N266": [-2.08, 3.39, 0.51], "Ga106": [2.17, 0.89, -3.78], "N185": [1.02, 3.85, 2.13], "N122": [1.31, 4.02, -1.87], "H152": [0.45, 4.98, 0.96]}, "top, those over 0.1 Å from the start": {"H295": [0.0, 0.0, 0.0], "Ga150": [-1.18, -0.1, -1.15], "H293": [0.42, 1.78, 0.29], "H294": [1.16, 1.93, 0.44], "N135": [0.06, -1.43, -1.95], "N155": [-2.12, 0.54, 1.08], "Ga136": [0.87, 2.16, -1.59]}, "end, those over 0.1 Å from the start": {"H293": [0.5, 0.58, 0.33], "H294": [0.76, 2.22, 0.28]}}, "other_routes_in_r²SCAN": ["Its top lies 0.04 eV under the given one's, and in it H160–Si201 also breaks."], "run_times": ["r²SCAN relaxation in our DFT code (292 atoms): 60 s on 16 vCPUs (AMD EPYC).", "r²SCAN single point with a search for lower states in our DFT code (292 atoms): 124 s on 16 vCPUs (AMD EPYC).", "sketches of the reaction's routes from a model of springs: 3 s on 2 vCPUs (AMD EPYC).", "searches for saddles and their ends with a learned potential, and not DFT (294 atoms): 75 s on one shared H100.", "r²SCAN single point in our DFT code, 3 runs (294 atoms): 46 to 110 s each on 16 vCPUs (AMD EPYC, Intel Xeon 6975P-C, Intel Xeon Platinum 8488C).", "r²SCAN relaxation of a reaction's end in our DFT code, 6 runs (294 atoms): 91 to 543 s each on 16 vCPUs (AMD EPYC 9R45, Intel Xeon).", "r²SCAN elastic band in our DFT code, 2 runs (294 atoms): 1,007 to 2,341 s each on 16 vCPUs (AMD EPYC 9R45, Intel Xeon).", "r²SCAN single point with a search for lower states in our DFT code, 3 runs (294 atoms): 12 to 18 s each on one H100.", "HSE06 relaxation in our DFT code (292 atoms): 520 s on 16 vCPUs (AMD EPYC).", "HSE06 single point with a search for lower states in our DFT code (292 atoms): 599 s on 32 vCPUs (AMD EPYC).", "HSE06 relaxation of a reaction's end in our DFT code, 2 runs (294 atoms): 16 to 19 s each on one H100.", "HSE06 elastic band in our DFT code (294 atoms): 111 s on one H100.", "HSE06 single point with a search for lower states in our DFT code, 3 runs (294 atoms): 38 to 42 s each on one H100.", "HISS single point with a search for lower states in our DFT code, 3 runs (294 atoms): 54 to 56 s each on one H100.", "HISS single point with a search for lower states in our DFT code (292 atoms): 620 s on 32 vCPUs (AMD EPYC).", "RPBE single point with a search for lower states in our DFT code, 3 runs (294 atoms): 15 s each on one H100.", "RPBE single point with a search for lower states in our DFT code (292 atoms): 113 s on 16 vCPUs (AMD EPYC).", "r²SCAN+rVV10 single point with a search for lower states in our DFT code, 3 runs (294 atoms): 13 to 14 s each on one H100.", "r²SCAN+rVV10 single point with a search for lower states in our DFT code (292 atoms): 159 s on 16 vCPUs (AMD EPYC).", "r²SCAN displacements of hydrogen in our DFT code, 3 runs (294 atoms): 775 to 1,024 s each on 16 vCPUs (AMD EPYC 9755, Intel Xeon)."]}